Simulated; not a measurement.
{"formula": "PbCuCoF6", "space_group": "C2/c", "property": "band gap", "method": {"name": "HSE06, without phonons or spin–orbit coupling, but for the values that name the coupling", "program": "dft", "known_error": "In our tests on 44 magnetic insulators of 3d metals, HSE06 missed the measured gap, mostly an edge of absorption, by 0.7 eV on average, and was usually too wide."}, "notes": ["Whether the gap is direct is judged in the zone of the magnetic cell, which is twice as large as the crystal's primitive cell and folds its bands.", "Excitations within a partly filled d shell can absorb light far below this gap.", "That is with the moments along c, and is only an estimate, since a magnet's band edges may be other states in the two methods.", "The remaining notes are on the crystal's structure and ground state.", "r²SCAN+U can choose the wrong magnetic order, or give one to a crystal that really has none."], "values": {"band_gap_eV": 3.39, "gap_type": "direct", "least_direct_gap_eV": 3.39, "band_gap_with_spin_orbit_eV": 3.38, "sizes_of_the_largest_moments_within_atomic_spheres_μB": {"Co": 2.63, "Cu": 0.83}}, "structure": {"cell": {"a": 5.53, "b": 9.036, "c": 10.478, "beta": 92.05}, "sites": [["Pb", "4a", 0, 0, 0], ["Cu", "4e", 0, 0.3265, 0.25], ["Co", "4e", 0, 0.6652, 0.25], ["F", "8f", 0.1386, 0.4863, 0.351], ["F", "8f", 0.1669, 0.1909, 0.8661], ["F", "8f", 0.1777, 0.1781, 0.3473]], "relaxed_in": "r²SCAN+U (U = 2.3 eV on Co)", "starting_structure": "a calculated one from the Alexandria database"}, "ground_state": {"method": "r²SCAN+U", "program": "dft", "energy_above_hull_meV_per_atom": 38, "band_gap_eV": 1.29, "band_gap_with_spin_orbit_eV": 1.28, "magnetic_order": "antiferromagnetic"}, "notes_on_the_results": {"notes": ["The gap with spin–orbit coupling is HSE06's, less the 0.01 eV that the coupling takes from the gap in r²SCAN+U on this structure.", "The remaining notes are on the crystal's structure and ground state.", "The crystal's relaxation began in space group P-31c with 18 atoms in the primitive cell, and didn't keep that symmetry."]}, "run_times": {"this_property": ["HSE06 single point with band energies (36 atoms, 16 k-points, bands at 4 k-points, spin-polarised): 2.1 min on 32 vCPUs (Intel Xeon)."]}}